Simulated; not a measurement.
{"material": "amorphous Sn₅₂Zn₄₈ oxide", "family": "amorphous oxide semiconductors", "design": {"base": "Sn", "second": "Zn", "second_percent": 48, "third": null, "third_percent": 0, "fourth": null, "fourth_percent": 0}, "nominal_atomic_percent": {"O": 60.32, "Sn": 20.63, "Zn": 19.05}, "method": "One cell of this glass, which learned potentials quenched from the melt and DFT then relaxed. One cell's values scatter about the glass's. Springs kept the hot anions from pairing. So fast a quench leaves more disorder than a real glass has, and the composition may really crystallise or unmix. VASP then calculated the cells in r²SCAN+rVV10 at one k-point, without spin. A cell counts as relaxed if no force is over 0.15 eV/Å. A learned potential proposes how the ions follow a strain or a field, and directions in which it slides are pinned. That can leave one cell's modulus a fifth too high. The moduli are Voigt's averages, an upper bound. Neighbours are counted within 1.32 times the cation's usual distance to its three nearest anions, and their means are over the cations. The mean bond length averages each kind of bond's median. The formation energy is from the elements' crystals and molecules, whose runs had their own cutoff and k-meshes, with no correction. The electrons' responses are plain r²SCAN's. ε∞ is from our DFT code, by perturbation theory on a 3×3×3 mesh, with the cells as VASP had relaxed them. The ions' part of κ is VASP's, with Born charges from a finite field at one k-point. The spectrum is VASP's, of independent electrons on a 3×3×3 mesh, with the empty bands raised by HSE06's shift. Tauc's line is fitted where α is 30,000 to 200,000 per cm, and no gap is given where it ends well below the cells' lowest transitions. The index is at 633 nm, from our DFT code's ε∞, with that spectrum's dispersion.", "check_against_measurements": {"summary": "Against measurements on dense films and bulk glasses of oxides and oxynitrides, this method's mean error, and its root-mean-square error in a change, were: density 1% low and 5% (45 cases); Young's modulus 18% low and 21% (29 cases); index 1% high and 3% (34 cases); dielectric constant κ 3% low and 37% (76 cases); Tauc gap 13% low and 23% (31 cases, and 1 with no value). Over amorphous materials of all sorts, they were 1% high and 2% for 50 bond lengths, and 1% high and 13% for 53 coordination numbers. No formation energy or thermal conductivity was compared. Those cases had ε∞ from VASP's finite field at one k-point, so the index and κ with our DFT code's ε∞ haven't been compared with measurements.", "properties": {"density": {"bar": "met", "least_change_taken_as_resolved": "12%"}, "Young's modulus": {"bar": "missed, with an error in a change of 21% (23% among films), against a bar of 11% and 64% for predicting no change", "least_change_taken_as_resolved": "26%"}, "refractive index": {"bar": "missed, with an error in a change of 4.1% among films, against a bar of 3.5% and 19% for predicting no change", "least_change_taken_as_resolved": "7%"}, "dielectric constant κ": {"bar": "missed, with an error in a change of 37% (45% among films), against a bar of 15% and 90% for predicting no change", "least_change_taken_as_resolved": "57%"}, "mean bond length": {"bar": "missed, with an error in a change of 2.7% among films, against a bar of 2% and 22% for predicting no change", "least_change_taken_as_resolved": "4%"}, "mean coordination number": {"bar": "missed, with an error in a change of 13% (15% among films), against a bar of 10% and 69% for predicting no change", "least_change_taken_as_resolved": "17%"}}}, "atoms_in_the_cell": {"O": 59, "Sn": 20, "Zn": 19}, "density_g_per_cm3": 6.164, "youngs_modulus_gpa": 121.008, "mean_coordination": 5.103, "mean_bond_length_angstrom": 2.036, "formation_energy_ev_per_atom": -1.7, "static_dielectric_constant": 13.093, "refractive_index": 2.105, "bulk_modulus_gpa": 105.916, "shear_modulus_gpa": 46.201, "electronic_dielectric_constant": 4.197, "hse06_gap_between_levels_at_gamma_ev": 2.373, "failures": [], "structure_from_the_learned_potential": {"cubic_cell_side_angstrom": 10.72, "positions_angstrom": {"O": [[8.234, 2.943, 4.097], [3.972, 7.928, 0.207], [5.477, 8.902, 8.786], [5.373, 2.557, 4.73], [1.265, 1.078, 2.171], [1.086, 6.58, 2.84], [6.291, 4.714, 2.728], [9.007, 9.678, 0.029], [4.411, 8.716, 5.976], [7.821, 10.44, 7.851], [6.645, 1.689, 2.037], [8.72, 10.25, 2.859], [10.429, 3.812, 6.05], [9.44, 6.837, 0.475], [5.597, 10.2, 3.823], [7.347, 7.689, 3.099], [7.977, 0.362, 5.191], [3.971, 0.265, 1.692], [0.224, 1.033, 10.18], [5.018, 0.63, 6.941], [6.515, 6.682, 10.614], [3.102, 10.598, 9.405], [10.322, 1.26, 7.69], [6.612, 9.483, 1.063], [9.275, 4.692, 8.581], [0.29, 1.346, 4.697], [10.638, 8.63, 6.055], [1.009, 3.724, 2.386], [8.055, 1.369, 10.156], [2.593, 2.085, 7.741], [3.173, 7.692, 8.075], [7.717, 5.444, 5.746], [0.234, 9.546, 8.914], [4.964, 5.781, 4.929], [1.376, 8.68, 1.067], [3.621, 8.391, 2.796], [7.611, 8.247, 5.867], [9.291, 1.978, 1.866], [4.551, 3.762, 7.188], [1.397, 5.961, 0.207], [3.67, 2.855, 2.659], [2.348, 2.811, 10.613], [2.087, 10.144, 7.001], [1.899, 4.61, 8.24], [10.342, 4.082, 0.151], [2.168, 6.382, 5.661], [5.491, 6.254, 7.638], [7.373, 2.865, 7.551], [4.944, 2.385, 9.792], [3.765, 5.548, 2.006], [2.565, 3.421, 5.161], [9.084, 4.95, 2.737], [1.591, 9.361, 4.107], [4.248, 5.145, 10.016], [3.24, 0.863, 4.512], [8.201, 7.297, 8.383], [0.171, 6.733, 7.878], [10.025, 6.413, 4.978], [7.256, 4.094, 0.197]], "Sn": [[3.529, 3.563, 8.952], [4.019, 9.764, 7.747], [7.725, 3.474, 2.046], [3.942, 2.142, 6.127], [0.456, 2.375, 0.85], [1.891, 2.274, 3.667], [7.37, 9.359, 4.22], [0.934, 7.551, 4.594], [9.201, 4.578, 4.75], [7.867, 0.26, 1.093], [9.218, 1.211, 3.881], [9.278, 0.109, 9.069], [4.037, 6.789, 6.349], [9.191, 7.169, 6.703], [2.653, 7.175, 1.495], [1.417, 0.639, 8.563], [0.34, 5.283, 9.25], [10.602, 5.548, 1.584], [4.969, 1.304, 3.179], [4.854, 7.043, 9.409]], "Zn": [[2.07, 10.052, 2.158], [6.825, 2.722, 9.498], [4.844, 9.172, 1.496], [0.766, 10.409, 5.582], [7.662, 7.82, 1.093], [5.576, 5.233, 0.904], [6.647, 6.244, 4.108], [9.372, 3.017, 7.561], [6.979, 1.085, 6.761], [10.572, 8.573, 10.715], [3.911, 1.091, 10.703], [3.715, 9.509, 4.382], [2.923, 4.068, 1.212], [1.486, 4.564, 6.318], [6.35, 4.508, 6.869], [1.265, 8.312, 7.792], [4.501, 4.366, 3.716], [7.052, 8.715, 7.768], [8.089, 5.801, 9.753]]}}, "structure_relaxed_by_dft": {"cubic_cell_side_angstrom": 10.71, "positions_angstrom": {"O": [[8.21, 2.942, 4.097], [3.974, 7.927, 0.219], [5.471, 8.904, 8.79], [5.375, 2.558, 4.731], [1.258, 1.08, 2.167], [1.089, 6.575, 2.84], [6.286, 4.71, 2.729], [9.017, 9.672, 0.044], [4.417, 8.708, 5.974], [7.805, 10.434, 7.859], [6.639, 1.684, 2.039], [8.711, 10.245, 2.865], [10.426, 3.796, 6.027], [9.446, 6.826, 0.473], [5.591, 10.192, 3.822], [7.357, 7.691, 3.09], [7.972, 0.365, 5.198], [3.961, 0.257, 1.699], [0.218, 1.046, 10.15], [5.009, 0.633, 6.928], [6.512, 6.677, 10.603], [3.097, 10.588, 9.399], [10.315, 1.243, 7.659], [6.605, 9.483, 1.04], [9.268, 4.674, 8.563], [0.284, 1.352, 4.683], [10.608, 8.625, 6.046], [1.006, 3.726, 2.387], [8.05, 1.367, 10.143], [2.59, 2.079, 7.731], [3.171, 7.672, 8.079], [7.723, 5.454, 5.747], [0.236, 9.528, 8.902], [4.972, 5.768, 4.937], [1.38, 8.675, 1.064], [3.621, 8.366, 2.816], [7.604, 8.243, 5.864], [9.283, 1.978, 1.866], [4.534, 3.778, 7.18], [1.409, 5.944, 0.211], [3.665, 2.85, 2.648], [2.345, 2.794, 10.603], [2.09, 10.127, 6.988], [1.889, 4.593, 8.238], [10.33, 4.075, 0.151], [2.175, 6.392, 5.658], [5.504, 6.256, 7.642], [7.362, 2.871, 7.533], [4.936, 2.377, 9.774], [3.768, 5.543, 2.011], [2.564, 3.433, 5.15], [9.08, 4.934, 2.728], [1.571, 9.365, 4.1], [4.239, 5.141, 10.009], [3.23, 0.867, 4.512], [8.209, 7.294, 8.383], [0.173, 6.713, 7.859], [10.026, 6.399, 4.962], [7.246, 4.093, 0.188]], "Sn": [[3.524, 3.56, 8.945], [4.018, 9.761, 7.745], [7.714, 3.472, 2.035], [3.934, 2.151, 6.121], [0.449, 2.369, 0.847], [1.887, 2.277, 3.662], [7.358, 9.355, 4.222], [0.933, 7.55, 4.587], [9.188, 4.572, 4.742], [7.866, 0.261, 1.09], [9.2, 1.22, 3.883], [9.276, 0.1, 9.062], [4.045, 6.782, 6.352], [9.177, 7.151, 6.688], [2.654, 7.168, 1.497], [1.416, 0.63, 8.547], [0.334, 5.28, 9.246], [10.601, 5.535, 1.589], [4.964, 1.305, 3.178], [4.849, 7.042, 9.409]], "Zn": [[2.067, 10.044, 2.166], [6.817, 2.72, 9.477], [4.853, 9.16, 1.523], [0.74, 10.41, 5.59], [7.667, 7.819, 1.076], [5.567, 5.238, 0.911], [6.638, 6.248, 4.089], [9.366, 2.998, 7.543], [6.963, 1.086, 6.763], [10.57, 8.545, 10.701], [3.892, 1.098, 10.707], [3.693, 9.507, 4.392], [2.925, 4.068, 1.203], [1.482, 4.574, 6.311], [6.345, 4.518, 6.857], [1.267, 8.291, 7.776], [4.494, 4.359, 3.716], [7.043, 8.701, 7.768], [8.07, 5.772, 9.735]]}}, "run_times": ["melt and quench on the learned potential PET-MAD-S 1.6, 3 runs (101 atoms): 8,830 to 10,405 s each on 4 vCPUs (AMD EPYC).", "r²SCAN response to a field in our DFT code, 4 runs (98 to 101 atoms): 26 to 30 s each on one H100."]}